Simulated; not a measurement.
{"material": "amorphous SiO₂/largely crystalline HfO₂ with an oxide layer of 75% C and 25% Dy", "family": "dipole layers between amorphous silica and largely crystalline hafnia", "design": {"dopant": "Dy", "codopant": "C", "share": 75}, "added_cations_1e14_per_cm2": {"C": 5.44, "Dy": 1.81}, "method": "Learned potentials made this structure. NEP89 quenched the two films, and PET-MAD relaxed them, and then, with every mass set to 25 u, melted the middle of the stack at 5000 K, held it at 3200 K for 4.5 ps, cooled it to 1400 K in 9 ps and then to 100 K, and relaxed it. r²SCAN in our DFT code at 500 eV (PAW, Γ point, dipole correction) then relaxed it for up to 12 steps, towards 0.12 eV/Å. Atoms tagged 0 stayed where the potentials put them, and those tagged 2 moved as one body. The undoped stacks' and crystalline oxides' values were calculated beforehand in our DFT code, with the same PAW files. A threshold shift is the vacuum step of a blank, which is the same stack with a layer of HfO₂, less this stack's. The learned potential is poor for open 4f shells, so it melted Y in place of Dy, and only the DFT relaxation tells the two apart. There Dy is trivalent, with its 4f electrons held in the core, so their levels are left out of the gap. In trials with C alone, no chain of bonds joined the silica to the hafnia in 12 of 16 cells. The shift of such a cell is that of two separate faces with the oxide between them, and not of a bonded gate stack. About half of the carbon was free CO₂.", "check_against_measurements": "This method missed its check: for six elements, differences between mean shifts were 0.32 V off, where 0.25 was allowed and predicting no change gives 0.44. That supports a large change's direction, and not its size. The other quantities are unchecked. No measured shift was compared for C. Measured with Dy alone, in other stacks: about −0.25 V from a 1 nm cap, of which an unknown share reached the interface (Van Elshocht et al., Journal of Vacuum Science and Technology B 27, 209, 2009).", "limits": "There is no silicon channel, gate metal or fixed charge, and the layer was put at the interface by hand. The potentials have no explicit long-range electrostatics. PET-MAD's energies favour large dipoles more than r²SCAN's do, so it probably exaggerates differences between layers. The slab's free faces can set its gap. The melt's height is fixed by an assumed volume for each oxide, which the added thickness mostly repeats.", "note": "This is one small glass. Its step scatters from glass to glass by 0.6 to 1.2 V, depending on the layer, so only the mean of many is a prediction. A state's shares are as our DFT code divides it among the atoms, and another division would give other shares.", "caution": "Some of these results are doubtful; see the notes after them.", "zero_of_the_shifts": "The blank only adds HfO₂ to HfO₂, which should shift nothing, yet its vacuum step lies 0.26 ± 0.05 V from that of the stack with no layer, for an unknown cause. So the zero of these shifts is unsure by about that much, and those from the blank were mostly more negative than the measured ones.", "r2SCAN": {"vacuum_step_hafnia_less_silica_eV": -2.637, "slab_gap_eV": 3.713, "highest_filled_state_shares": {"O": 0.93, "Si": 0.03, "Hf": 0.01, "C": 0.0, "Dy": 0.03}, "lowest_empty_state_shares": {"O": 0.46, "Si": 0.0, "Hf": 0.53, "C": 0.0, "Dy": 0.0}, "threshold_shift_V": 1.546, "largest_force_left_eV_per_angstrom": 0.105, "dopants": {"C": {"effective_coordination_number": 2.48, "oxygen_bond_angstrom": 1.222, "share_of_its_oxygens_on_Si": 0.0, "share_of_its_oxygens_on_Hf": 0.47}, "Dy": {"effective_coordination_number": 5.07, "oxygen_bond_angstrom": 2.242, "share_of_its_oxygens_on_Si": 0.22, "share_of_its_oxygens_on_Hf": 0.56}}, "Si_O_Si_bridges": 48, "oxygens_on_one_Si": 1, "O_O_bonds": 0}, "structure_from_the_learned_potentials": {"cell_angstrom": [10.5, 10.5, 30.0], "elements": "O O O Si O O Si Si O O O O O O Si O O Si Si O O O Si O O Si Si Si Si O O O Si Si O O O O O O O O O Si O Si O O O O O O Si Si Si O Si O Si O Si O O Si O Si Si O O O O O O O Hf Hf O O O Hf O O O Hf O Hf Hf O O O O Hf O Hf O O Hf O Hf O Hf O O Hf O Hf O O O O O O Hf O O O O Hf Hf Hf O O O O O Hf O Hf O O O Hf Hf Hf O O Hf O Hf O O O O O O C O O C O O C O O O O O Dy O C O C O O Dy C O", "tags": "01010100010011000111100111110000001010000111001100110011100000001111001121211112211112222111111121111222212212222111221122211112121121122122112111111111111111111111111", "positions_angstrom": [[1.491, 1.993, 8.753], [2.212, 4.123, 10.139], [9.067, 2.102, 5.247], [4.616, 9.248, 12.156], [9.126, 8.83, 7.405], [2.505, 7.339, 9.996], [10.117, 4.784, 8.129], [3.852, 3.66, 6.416], [1.049, 8.034, 7.472], [4.585, 8.696, 10.449], [8.272, 7.332, 5.404], [5.706, 0.946, 7.974], [7.341, 2.153, 9.683], [0.353, 10.094, 9.025], [5.2, 6.271, 7.031], [8.322, 10.027, 5.21], [3.523, 3.583, 7.976], [0.7, 0.982, 9.754], [2.032, 4.216, 11.741], [0.449, 4.258, 12.112], [8.79, 8.827, 11.632], [2.605, 4.09, 5.504], [10.39, 8.672, 8.407], [2.723, 2.847, 12.353], [9.085, 6.166, 11.615], [8.436, 2.084, 10.884], [7.591, 9.883, 11.306], [9.633, 4.677, 11.272], [1.323, 4.971, 5.878], [8.034, 4.657, 5.601], [4.728, 7.453, 6.025], [4.507, 6.543, 8.478], [7.152, 0.854, 8.725], [3.943, 8.838, 6.321], [1.628, 0.751, 11.077], [4.949, 4.838, 6.326], [10.012, 4.694, 9.703], [9.481, 3.463, 7.425], [6.614, 1.457, 5.528], [8.233, 0.871, 7.506], [0.058, 4.29, 5.139], [7.389, 10.058, 9.681], [8.17, 1.141, 19.386], [3.852, 7.901, 9.221], [1.112, 4.947, 7.506], [1.286, 8.006, 5.859], [9.866, 1.734, 10.231], [3.733, 2.0, 10.115], [4.82, 10.1, 5.894], [6.773, 6.34, 7.292], [8.501, 3.553, 11.568], [9.999, 7.688, 9.62], [9.26, 3.594, 5.808], [5.319, 1.043, 6.384], [2.756, 2.932, 9.194], [3.136, 8.276, 12.473], [3.056, 1.443, 11.495], [9.29, 6.03, 7.489], [9.034, 8.709, 5.78], [0.013, 8.662, 5.131], [8.076, 6.075, 6.408], [2.578, 8.879, 5.47], [1.52, 6.485, 5.381], [8.101, 0.973, 5.883], [6.278, 9.413, 12.049], [2.255, 7.216, 11.597], [9.753, 7.606, 11.213], [0.708, 7.621, 11.945], [3.565, 8.89, 7.9], [4.25, 2.17, 5.988], [3.956, 0.306, 12.172], [8.033, 0.864, 11.872], [6.892, 5.398, 24.163], [8.208, 8.074, 15.334], [4.18, 5.635, 24.263], [4.595, 8.96, 20.678], [7.037, 8.95, 18.056], [4.841, 4.459, 19.469], [2.162, 4.266, 20.801], [4.296, 1.732, 24.302], [8.204, 0.284, 24.305], [5.151, 7.21, 19.674], [3.238, 9.095, 19.236], [9.319, 5.89, 20.48], [7.972, 2.424, 17.106], [6.961, 7.326, 23.476], [1.398, 3.591, 22.694], [5.258, 7.348, 24.696], [10.478, 3.515, 24.282], [5.587, 7.02, 16.929], [6.491, 6.118, 13.666], [1.262, 8.634, 19.966], [7.843, 5.125, 18.973], [3.55, 5.747, 20.404], [8.516, 1.181, 21.916], [8.739, 6.796, 17.103], [9.554, 9.106, 24.098], [3.34, 3.012, 18.642], [7.576, 3.086, 19.118], [7.166, 3.631, 21.004], [7.876, 9.572, 19.682], [8.02, 8.084, 24.869], [8.307, 6.208, 22.332], [9.17, 5.135, 23.856], [5.687, 1.982, 22.869], [3.864, 7.736, 17.647], [2.71, 2.142, 23.22], [4.89, 5.422, 22.448], [1.25, 10.474, 20.796], [2.326, 5.048, 23.7], [2.975, 0.024, 24.462], [8.479, 9.039, 22.387], [6.382, 3.904, 22.714], [0.771, 1.601, 18.531], [3.495, 9.812, 22.137], [0.25, 7.286, 21.032], [10.253, 6.795, 24.342], [4.169, 8.962, 23.932], [0.91, 6.402, 17.218], [6.993, 6.858, 18.342], [4.627, 3.682, 24.777], [5.488, 0.043, 24.422], [8.015, 3.322, 23.761], [0.87, 8.468, 18.0], [0.175, 5.574, 19.006], [10.008, 1.268, 20.296], [9.783, 3.271, 19.796], [9.381, 1.827, 23.639], [8.258, 4.887, 14.526], [0.202, 0.378, 24.25], [2.85, 7.377, 21.366], [0.381, 10.464, 17.348], [6.824, 0.142, 22.796], [1.19, 3.684, 18.811], [9.108, 0.543, 16.663], [2.873, 7.376, 24.158], [1.683, 0.246, 22.729], [5.735, 3.355, 12.627], [1.29, 6.853, 22.951], [5.794, 8.796, 22.529], [0.398, 1.915, 22.11], [10.472, 5.061, 22.224], [0.832, 8.822, 23.065], [6.182, 10.212, 20.629], [4.233, 2.051, 15.376], [5.584, 4.082, 11.734], [9.894, 9.82, 19.428], [2.59, 5.698, 12.158], [4.539, 3.305, 18.93], [2.644, 6.347, 18.744], [5.334, 3.963, 16.087], [4.789, 3.002, 15.727], [4.813, 9.112, 13.899], [5.54, 2.533, 18.716], [1.4, 10.312, 15.776], [10.272, 7.23, 15.618], [4.171, 9.3, 16.497], [2.792, 8.956, 14.811], [8.176, 7.525, 19.926], [9.04, 7.396, 15.979], [2.538, 7.176, 16.218], [7.374, 5.496, 14.09], [6.995, 0.725, 16.04], [5.419, 4.803, 10.844], [6.175, 9.147, 15.638], [7.992, 1.247, 16.604], [1.248, 4.444, 17.035]]}, "structure_after_r2SCAN": {"cell_angstrom": [10.5, 10.5, 30.0], "elements": "O O O Si O O Si Si O O O O O O Si O O Si Si O O O Si O O Si Si Si Si O O O Si Si O O O O O O O O O Si O Si O O O O O O Si Si Si O Si O Si O Si O O Si O Si Si O O O O O O O Hf Hf O O O Hf O O O Hf O Hf Hf O O O O Hf O Hf O O Hf O Hf O Hf O O Hf O Hf O O O O O O Hf O O O O Hf Hf Hf O O O O O Hf O Hf O O O Hf Hf Hf O O Hf O Hf O O O O O O C O O C O O C O O O O O Dy O C O C O O Dy C O", "tags": "01010100010011000111100111110000001010000111001100110011100000001111001121211112211112222111111121111222212212222111221122211112121121122122112111111111111111111111111", "positions_angstrom": [[1.491, 1.993, 8.753], [2.202, 4.114, 10.139], [9.067, 2.102, 5.247], [4.606, 9.222, 12.014], [9.126, 8.83, 7.405], [2.468, 7.315, 9.923], [10.117, 4.784, 8.129], [3.852, 3.66, 6.416], [1.049, 8.034, 7.472], [4.602, 8.641, 10.39], [8.272, 7.332, 5.404], [5.706, 0.946, 7.974], [7.33, 2.143, 9.699], [0.362, 10.083, 9.037], [5.2, 6.271, 7.031], [8.322, 10.027, 5.21], [3.523, 3.583, 7.976], [0.695, 0.983, 9.744], [2.028, 4.212, 11.738], [0.446, 4.276, 12.113], [8.784, 8.809, 11.636], [2.605, 4.09, 5.504], [10.39, 8.672, 8.407], [2.718, 2.839, 12.354], [9.022, 6.141, 11.599], [8.446, 2.073, 10.882], [7.617, 9.885, 11.279], [9.621, 4.669, 11.268], [1.323, 4.971, 5.878], [8.034, 4.657, 5.601], [4.728, 7.453, 6.025], [4.507, 6.543, 8.478], [7.152, 0.854, 8.725], [3.943, 8.838, 6.321], [1.619, 0.762, 11.068], [4.949, 4.838, 6.326], [10.016, 4.688, 9.706], [9.481, 3.463, 7.425], [6.614, 1.457, 5.528], [8.233, 0.871, 7.506], [0.058, 4.29, 5.139], [7.43, 10.054, 9.658], [8.057, 0.941, 18.878], [3.825, 7.874, 9.179], [1.112, 4.947, 7.506], [1.286, 8.006, 5.859], [9.863, 1.742, 10.205], [3.729, 2.007, 10.107], [4.82, 10.1, 5.894], [6.773, 6.34, 7.292], [8.509, 3.532, 11.58], [9.97, 7.681, 9.605], [9.26, 3.594, 5.808], [5.319, 1.043, 6.384], [2.749, 2.933, 9.184], [3.031, 8.329, 12.303], [3.051, 1.44, 11.479], [9.29, 6.03, 7.489], [9.034, 8.709, 5.78], [0.013, 8.662, 5.131], [8.076, 6.075, 6.408], [2.578, 8.879, 5.47], [1.52, 6.485, 5.381], [8.101, 0.973, 5.883], [6.27, 9.46, 11.975], [2.206, 7.184, 11.516], [9.707, 7.57, 11.19], [0.665, 7.537, 11.902], [3.565, 8.89, 7.9], [4.25, 2.17, 5.988], [3.955, 0.281, 12.108], [8.078, 0.846, 11.87], [6.77, 5.164, 23.646], [8.112, 7.818, 14.864], [4.058, 5.401, 23.746], [4.471, 8.73, 20.173], [7.024, 8.728, 17.569], [4.71, 4.294, 18.828], [2.066, 4.051, 20.301], [4.174, 1.498, 23.785], [8.082, 0.049, 23.788], [5.066, 6.995, 19.158], [3.102, 8.842, 18.757], [9.24, 5.614, 19.976], [7.906, 2.294, 16.592], [6.839, 7.091, 22.959], [1.276, 3.357, 22.176], [5.136, 7.114, 24.178], [10.356, 3.281, 23.765], [5.568, 6.749, 16.439], [5.979, 5.966, 13.358], [1.145, 8.407, 19.429], [7.774, 4.882, 18.452], [3.464, 5.518, 19.919], [8.39, 0.947, 21.4], [8.792, 6.602, 16.625], [9.432, 8.871, 23.581], [3.201, 2.809, 18.097], [7.429, 2.86, 18.584], [6.979, 3.405, 20.463], [7.796, 9.328, 19.239], [7.898, 7.849, 24.352], [8.185, 5.974, 21.814], [9.048, 4.9, 23.339], [5.565, 1.747, 22.352], [3.84, 7.44, 17.2], [2.588, 1.907, 22.703], [4.768, 5.188, 21.931], [1.13, 10.244, 20.284], [2.204, 4.813, 23.182], [2.853, -0.21, 23.945], [8.357, 8.804, 21.87], [6.26, 3.669, 22.197], [0.602, 1.432, 18.03], [3.383, 9.61, 21.623], [0.186, 7.027, 20.52], [10.131, 6.56, 23.825], [4.047, 8.727, 23.415], [0.798, 6.214, 16.697], [7.0, 6.625, 17.807], [4.505, 3.448, 24.26], [5.366, -0.192, 23.905], [7.893, 3.088, 23.244], [0.694, 8.256, 17.488], [0.075, 5.363, 18.483], [9.888, 1.091, 19.792], [9.667, 3.102, 19.352], [9.259, 1.592, 23.122], [7.636, 4.783, 14.478], [0.08, 0.143, 23.732], [2.81, 7.151, 20.901], [0.187, 10.292, 16.877], [6.702, -0.092, 22.279], [1.075, 3.502, 18.278], [8.949, 0.378, 16.099], [2.751, 7.141, 23.641], [1.561, 0.011, 22.212], [5.716, 3.05, 12.254], [1.168, 6.618, 22.434], [5.672, 8.562, 22.012], [0.274, 1.686, 21.606], [10.347, 4.816, 21.711], [0.71, 8.587, 22.548], [6.075, 9.977, 20.124], [3.863, 1.312, 14.894], [5.614, 3.821, 11.386], [9.782, 9.63, 18.928], [2.603, 5.699, 12.119], [4.406, 3.12, 18.337], [2.501, 6.159, 18.302], [4.796, 3.395, 15.317], [4.336, 2.351, 15.102], [4.785, 8.919, 13.686], [5.401, 2.339, 18.125], [1.304, 10.221, 15.403], [10.211, 7.018, 15.028], [4.17, 9.079, 16.221], [2.746, 8.877, 14.528], [8.12, 7.28, 19.429], [9.006, 7.174, 15.452], [2.466, 7.011, 15.78], [6.806, 5.369, 13.914], [6.82, 0.631, 15.579], [5.508, 4.6, 10.537], [6.174, 8.992, 15.303], [7.862, 1.117, 16.085], [1.161, 4.26, 16.51]]}, "notes_on_the_results": {"known_limit": "Where our DFT code holds a lanthanide's 4f shell in the core, it uses pslibrary's PAW files with an added f projector. That projector was set by agreement with VASP, so a repeat in VASP isn't wholly independent. "}, "run_times": ["melt and quench of 2 cells with the learned potential PET-MAD, 64 runs (167 atoms): 2,157 to 5,094 s each on 4 vCPUs (AMD EPYC, Intel Xeon).", "r²SCAN relaxation in our DFT code, 122 runs (167 atoms): 182 to 1,385 s each on 16 vCPUs (AMD EPYC, Intel Xeon).", "HSE06 single point in our DFT code, 4 runs (167 atoms): 470 to 719 s each on 16 vCPUs (AMD EPYC).", "r²SCAN relaxation in our DFT code (167 atoms): 643 s on 16 vCPUs (AMD EPYC)."]}